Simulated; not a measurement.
{"formula": "SrSiO3", "space_group": "P2_1/c", "property": "point defect", "of": {"defect": "interstitial O"}, "method": {"name": "DD-RSH-CAM supercell at one k-point, with the atoms held where r²SCAN left them after a search in PBEsol, and corrected for its size", "program": "VASP 6.6.1, with our DFT code for the band gap and the permittivities, and pydefect 0.10.1 for the correction"}, "notes": ["Charges from 0 to −2 were calculated, in a supercell of 80 atoms whose images lie 9.6 Å apart. There, at one mean-value k-point, away from Γ, VASP relaxed nine defect structures with PBEsol, and then, with r²SCAN, the best at each charge that the defect held. A relaxation stops, often at its first step in the second functional, once it is predicted to gain under 4 meV more in the first or 8 meV in the second, and that gain is counted. One that runs out of steps may have up to 50 meV left. The size correction (after Kumagai and Oba) uses a static permittivity of 7.5 to 10.2 by axis.", "Each charge's spin was chosen at a k-point that splits degenerate levels, and in PBEsol unless another came close there, so a higher one may be the true one. Only its likeliest places were calculated, so a lower one may have been missed. Only the nearest neighbours are listed, so longer bonds may be left out.", "In our tests on nine oxides of Zn, Cd or main-group metals, DD-RSH-CAM's gap was always wider than the measured one, by 0.7 eV on average. So this gap may be too wide, and levels may lie nearer one edge or both than is given.", "The remaining notes are on the crystal's structure and ground state.", "The measured crystal that matches it was made under high pressure, and may be only metastable at normal pressure.", "A real form can lie above another if it is made at high pressure or temperature. DFT can also misrank two forms, as r²SCAN puts rutile above anatase, and hcp Co above bcc.", "The gap in r²SCAN is typically 20 to 30% too narrow, by our tests."], "caution": "Some of these results are doubtful; see the notes after them.", "structure": {"cell": {"a": 7.476, "b": 6.079, "c": 13.487, "beta": 117}, "sites": [["Sr", "4e", 0.2151, 0.0994, 0.1256], ["Sr", "4e", 0.2565, 0.5907, 0.3404], ["Si", "4e", 0.1586, 0.0881, 0.4081], ["Si", "4e", 0.4505, 0.6498, 0.1183], ["O", "4e", 0.0122, 0.6163, 0.8529], ["O", "4e", 0.0564, 0.176, 0.8997], ["O", "4e", 0.3072, 0.0898, 0.3441], ["O", "4e", 0.318, 0.0596, 0.5422], ["O", "4e", 0.3979, 0.629, 0.5471], ["O", "4e", 0.4333, 0.6737, 0.2312]], "relaxed_in": "r²SCAN", "starting_structure": "a measured one from the Crystallography Open Database"}, "values": {"host_band_gap_eV": 8.76, "stable_charges": [0, -1, -2], "further_charges_may_be_stable": true, "transition_levels": [{"charges": "0/-1", "above_valence_band_eV": 4.47, "below_conduction_band_eV": 4.29}, {"charges": "-1/-2", "above_valence_band_eV": 4.86, "below_conduction_band_eV": 3.9}]}, "ground_state": {"method": "r²SCAN", "program": "our DFT code", "energy_above_hull_meV_per_atom": 26, "magnetic_order": "none"}, "notes_on_the_results": {"notes": ["VASP then ran DD-RSH-CAM on three of the defect's structures and on the perfect cell, with the atoms held. Those are the states that were stable in r²SCAN or might become so, and the hybrid hasn't tested any other charge. The valence-band top is the perfect cell's highest level, moved by r²SCAN's step from its k-point to the true top, and the gap of 8.8 eV is DD-RSH-CAM's by our DFT code. DD-RSH-CAM's share of exact exchange falls from 100% at short range to 35% at long range, which is the inverse of the crystal's electronic permittivity, and is half way between at 0.3 Å.", "As the Fermi level rises through the gap, the defect's charge goes from 0 to −1, then −2. (0/−1) lies 4.47 eV above the valence-band top and 4.29 eV below the conduction-band bottom. (−1/−2) lies 4.86 eV above the valence-band top and 3.90 eV below the conduction-band bottom. No positive state was found to be stable in the gap.", "Counting from the valence-band top, the study from r²SCAN's energies, in HSE06's gap of 6.5 eV, has (0/−1) at 2.76 eV; (−1/−2) at 3.14 eV. That puts (0/−1) 3.75 eV and (−1/−2) 3.36 eV below HSE06's conduction-band bottom.", "At a charge of −2, it has 2 Si at 1.73 to 1.81 Å, and 2 O atoms have moved 0.6 to 0.7 Å away from it. At a charge of −1, with one unpaired electron and 93% of the atoms' spin on two O, it has 1 Si at 1.75 Å, 1 O at 2.08 Å and 2 Sr at 2.42 to 2.56 Å, and one O atom has moved 0.9 Å away from it. At a charge of 0, it has 1 O at 1.55 Å and 1 Si at 1.85 Å.", "At a charge of 0, DD-RSH-CAM leaves a force of 2.1 eV/Å, net of any in the perfect cell, on an atom, so that state might gain up to some tenths of an eV by relaxing.", "No run was made at a positive charge, since the search stops where PBEsol shows no level of the defect's own for more holes, so such a state isn't ruled out.", "The remaining notes are on the crystal's structure and ground state.", "The crystal lies 26 meV per atom above another structure of this formula, a measured one (COD 2006166) in space group C2/c."], "on_the_method": {"known_error": "This sort of defect wasn't checked systematically, but donors' levels deeper than 0.1 eV were 0.4 eV from measured ones on average, and anion vacancies' 0.2 eV."}}, "run_times": {"this_property": ["Our DFT code, r²SCAN DFPT permittivity and Born charges with their ground state (40 atoms, 18 k-points, further k-points of its own for the field's response): 40 s on 16 vCPUs (AMD EPYC).", "Our DFT code, RPA@r²SCAN dielectric matrix at one q-point with its ground state (40 atoms, 2 k-points, 2,278 empty bands, 100 eV screening cutoff): 3.0 min on 16 vCPUs (Intel Xeon).", "Our DFT code, DD-RSH-CAM single point (40 atoms, 12 k-points): 4.3 min on 16 vCPUs (Intel Xeon).", "Our DFT code, DD-RSH-CAM's screened stand-in single point with band energies (40 atoms, 12 k-points, bands at 1 k-point): 1.8 min on 16 vCPUs (AMD EPYC).", "Our DFT code, r²SCAN single point (40 atoms, 18 k-points): 12 s on 4 vCPUs (AMD EPYC 9R45).", "Our DFT code, HSE06 single point with band energies (40 atoms, 12 k-points, bands at 1 k-point): 93 s on 16 vCPUs (Intel Xeon).", "Our DFT code, r²SCAN single point with band energies (40 atoms, 36 k-points, bands at 4 k-points): 27 s on 4 vCPUs (Intel Xeon 6975P-C).", "Our DFT code, r²SCAN DFPT Γ-point phonons, permittivity and Born charges with their ground state (40 atoms, 18 k-points, further k-points of its own for the field's response): 2.2 min on 16 vCPUs (AMD EPYC).", "pydefect, finite-size charge corrections, 8 runs: 2 to 4 s each on 4 vCPUs (AMD EPYC), summing to 23 s.", "Its runs, timed or not, include those on the perfect crystal, and the semilocal search for the defect's structures."]}}